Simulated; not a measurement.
{"material": "amorphous Ge₂₀As₁₀Se₇₀", "family": "chalcogenide glasses", "design": {"Ge": 20, "As": 10, "Sb": 0, "Si": 0, "Ga": 0, "chalcogens": {"Se": 100}}, "nominal_atomic_percent": {"Ge": 20, "As": 10, "Se": 70.0}, "method": "A learned potential (a NEP fitted to r²SCAN-D3) cooled 16 melts of about 400 atoms from 1400 K at 0.5 K/ps in LAMMPS. The melts were cooled under 0.1 GPa, which was then released. The densities and neighbours are the potential's, at 300 K, over the 16 that stayed amorphous. The mean coordination counts an atom's neighbours, which lie within 1.18 times the sum of the covalent radii. The neighbours are counted in the same way. The rest are means over small cells, which the potential quenched faster. r²SCAN-D3 in the DFT code relaxed the atoms without spin, in a cell whose volume the potential had set, and HSE06 was run on the result. A gap lies between a cell's highest filled and lowest empty levels at Γ. The gap without tail states leaves about four orbitals per hundred atoms out of each band. The formation energy is from the elements' crystals, with no correction. The quench is many orders of magnitude faster than any real melt's, and the glass has no hydrogen or pores, so a deposited film may be denser or lighter. This composition may crystallise or unmix when it is really melted. In tests r²SCAN-D3 lowered the potential's resting cells by 20 to 75 meV/atom, so the potential's structures are approximate.", "check_against_measurements": {"summary": "This method's density was compared with 44 bulk chalcogenide glasses. It was 5% low on average and 12% low at worst, and a change between any two was off by 4.4% (root mean square). Between like glasses of one series it did no better than keeping the volume of an atom constant. The error follows the composition, for a reason that is unchecked. Ge–As–Se glasses with at most 25% Ge and at least 60% Se were 6 to 10% too light and GeS₂ 12%, while selenides with 33 to 40% Ge were within 2%, glasses with Ga within about 3%, and tellurides 0 to 5% too light. The number density is the same quantity over the known mean mass, so it has the same errors. No deposited film was compared, and nor was any gap, formation energy or coordination number.", "properties": {"density": {"bar": "met", "least_change_taken_as_resolved": "13%"}, "number density": {"bar": "met", "least_change_taken_as_resolved": "13%"}}}, "density_g_per_cm3": {"mean": 3.971, "standard_error": 0.011}, "atoms_per_nm3": {"mean": 30.94, "standard_error": 0.082}, "mean_coordination": {"mean": 2.504, "standard_error": 0.001}, "formation_energy_ev_per_atom": {"mean": -0.119, "standard_error": 0.003}, "r2scan_gap_ev": {"mean": 1.102, "standard_error": 0.082}, "r2scan_gap_without_tail_states_ev": {"mean": 1.763, "standard_error": 0.043}, "hse06_gap_ev": {"mean": 1.591, "standard_error": 0.108}, "hse06_gap_without_tail_states_ev": {"mean": 2.337, "standard_error": 0.05}, "each_glass_density_g_per_cm3": [4.032, 3.949, 3.974, 3.968, 3.885, 3.999, 3.96, 3.999, 3.995, 3.976, 4.031, 4.011, 3.947, 3.925, 3.987, 3.901], "neighbours": {"As": {"As": {"number": 0.041, "distance_angstrom": 2.53}, "Ge": {"number": 0.02, "distance_angstrom": 2.477}, "Se": {"number": 2.945, "distance_angstrom": 2.436}}, "Ge": {"As": {"number": 0.01, "distance_angstrom": 2.477}, "Ge": {"number": 0.002, "distance_angstrom": 2.828}, "Se": {"number": 3.988, "distance_angstrom": 2.387}}, "Se": {"As": {"number": 0.421, "distance_angstrom": 2.436}, "Ge": {"number": 1.14, "distance_angstrom": 2.387}, "Se": {"number": 0.444, "distance_angstrom": 2.367}}}, "small_cells": {"asked": 6, "relaxed": 6, "with_hse06": 6, "whose_relaxation_ended_early": 0, "with_crystalline_order": 0}, "run_times": ["a learned potential's quench at 0.5 K/ps in LAMMPS, 4 melts to a run, 4 runs (400 atoms): 5,002 to 6,341 s each on 4 vCPUs (AMD EPYC).", "a learned potential's quench of 6 small cells in LAMMPS (80 atoms): 239 s on 4 vCPUs (AMD EPYC).", "r²SCAN-D3 relaxation, 6 runs (80 atoms): 155 to 652 s each on 16 vCPUs (AMD EPYC).", "r²SCAN-D3 single point, 6 runs (80 atoms): 11 to 17 s each on 16 vCPUs (AMD EPYC, Intel Xeon).", "HSE06 single point, 6 runs (80 atoms): 32 to 48 s each on 16 vCPUs (AMD EPYC)."]}